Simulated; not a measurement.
{"formula": "Ni2SbTe2", "space_group": "P6_3/mmc", "property": "electric field gradients and quadrupole couplings", "method": {"name": "r²SCAN+rVV10", "program": "our DFT code", "known_error": "In our tests on 74 crystals, 83 quadrupole couplings of various elements lay typically 10% from the measured ones, and within 25% four times in five, though small ones can be far off."}, "notes": ["The gradients are for atoms at rest. Vzz is the tensor's principal value of largest size. A coupling is the size of eQVzz/h, for the isotope's tabulated quadrupole moment Q (Stone, IAEA, INDC(NDS)-0833, 2021).", "Spin–orbit coupling is left out, which can move the gradients at and beside Sb and Te. In our tests it moved some heavy elements' by next to nothing, and Bi's in Bi₂Se₃ by over half.", "The gradient at Ni is less sure than the known error says. In our repeats of gradients over 0.3 × 10²¹ V/m² that passed our other checks, our DFT code's and VASP's sizes differed by over a quarter at 17 of 48 sites of Ni and 12 of 44 of Ir, against 4% of all others."], "caution": "Some of these results are doubtful; see the notes after them.", "structure": {"cell": {"a": 3.89, "c": 15.898}, "sites": [["Ni", "4e", 0, 0, 0.1675], ["Sb", "2c", "1/3", "2/3", 0.25], ["Te", "4f", "1/3", "2/3", 0.5914]], "relaxed_in": "r²SCAN+rVV10", "starting_structure": "a measured one from the Crystallography Open Database"}, "values": {"sites": {"Ni": {"Vzz_1e21_V_per_m2": -0.54, "asymmetry": 0.0, "isotope": "61Ni", "quadrupole_coupling_size_MHz": 2.11, "highest_NQR_line_MHz": 1.05}, "Sb": {"Vzz_1e21_V_per_m2": 17.6, "asymmetry": 0.0, "Vzz_axis": "along c", "isotope": "121Sb", "quadrupole_coupling_size_MHz": 231, "highest_NQR_line_MHz": 69.2}, "Te": {"Vzz_1e21_V_per_m2": null}}}, "ground_state": {"method": "r²SCAN+rVV10", "program": "our DFT code", "energy_above_hull_meV_per_atom": 0, "magnetic_order": "none"}, "notes_on_the_results": {"notes": ["In 10²¹ V/m², Vzz comes out as +0.39 (asymmetry 0.00) at Te. That isn't given as a value, since it changes much with the k-points.", "By Löwdin's projections, Sb's p orbital along the axis of Vzz holds 1.02 electrons, and the two across it 1.18 each on average. These counts move charge from anions to cations, so they compare only between sites with like neighbours, and to about 0.03 electron. In our tests an imbalance of under 0.2 electron followed the gradient poorly.", "At Ni, a coarser mesh of k-points may change the gradient by up to a quarter, or by 0.04 × 10²¹ V/m² where it is small."]}, "run_times": {"this_property": ["Our DFT code, r²SCAN+rVV10 single point with electric field gradients, 2 runs (10 atoms): 9 s (1,024 k-points) and 19 s (2,646 k-points) on 16 vCPUs (AMD EPYC).", "Our DFT code, r²SCAN+rVV10 single point (10 atoms, 676 k-points): 35 s on 4 vCPUs (AMD EPYC).", "Together these used 9.8 vCPU-minutes."]}}